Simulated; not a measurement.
{"formula": "AgCd2GaS4", "space_group": "Pmn2_1", "property": "formation and cohesive energy", "units": {"formation energy": "eV per atom", "cohesive energy": "eV per atom"}, "notes": ["The measured volume is a single paper's, mostly at room temperature, and other papers' can differ from it by 1 or 2%.", "These energies are for 0 K, without zero-point motion, and without spin–orbit coupling unless their method names it.", "The starting structure is a measured one from the Crystallography Open Database, with 16 atoms in the primitive cell.", "A method without structure_from relaxed the crystal itself. Its time sums all of its runs on this crystal, with any search of magnetic orders. A method with structure_from starts from that ground state, whose runs its time leaves out, and so does one with relaxed_again_from, which then relaxes the crystal by its own method. Runs on elements and free atoms, which many crystals share, are mostly left out too. Machines differ, so like runs' times can differ severalfold. K-points are counted before symmetry."], "calculated": {"the local density approximation": [{"method": "LDA", "program": "our DFT code", "notes": ["Its PAW files were made for PBE, and in tests two programs' LDA formation energies typically differed by 0.01 eV per atom, and by 0.02 in oxides."], "values": {"formation energy": -0.582}, "volume_above_measured_percent": -5.5, "vCPU_hours": 0.27, "longest_run": "Our DFT code, LDA single point (16 atoms, 128 k-points): 39 s on 4 vCPUs (Intel Xeon)"}], "GGAs": [{"method": "BLYP", "program": "our DFT code", "values": {"formation energy": -0.631}, "volume_above_measured_percent": 9.8, "vCPU_hours": 0.34, "longest_run": "Our DFT code, BLYP single point (16 atoms, 128 k-points): 44 s on 4 vCPUs (Intel Xeon)"}, {"method": "PBE", "program": "VASP 6.6.1", "values": {"formation energy": -0.584}, "volume_above_measured_percent": 3.5}, {"method": "PBE", "program": "our DFT code", "values": {"formation energy": -0.59}, "volume_above_measured_percent": 3.4, "vCPU_hours": 0.24, "longest_run": "Our DFT code, PBE single point (16 atoms, 36 k-points, spin-polarised): 36 s on 4 vCPUs (Intel Xeon)"}, {"method": "PBEsol", "program": "our DFT code", "values": {"formation energy": -0.578}, "volume_above_measured_percent": -2.1, "vCPU_hours": 0.19, "longest_run": "Our DFT code, PBEsol single point (16 atoms, 120 k-points): 41 s on 4 vCPUs (Intel Xeon)"}, {"method": "PBEsol", "program": "VASP 6.6.1", "values": {"formation energy": -0.573}, "volume_above_measured_percent": -2.0}, {"method": "revPBE", "program": "our DFT code", "values": {"formation energy": -0.563}, "volume_above_measured_percent": 6.6, "vCPU_hours": 0.23, "longest_run": "Our DFT code, revPBE single point (16 atoms, 96 k-points): 37 s on 4 vCPUs (Intel Xeon)"}, {"method": "RPBE", "program": "our DFT code", "values": {"formation energy": -0.567}, "volume_above_measured_percent": 7.9, "vCPU_hours": 0.24, "longest_run": "Our DFT code, RPBE relaxation (16 atoms, 36 k-points, 6 steps): 38 s on 4 vCPUs (Intel Xeon)"}], "GGAs with dispersion forces": [{"method": "BEEF-vdW", "program": "VASP 6.6.1", "values": {"formation energy": -0.598}, "volume_above_measured_percent": 5.9}, {"method": "optB86b-vdW", "program": "VASP 6.6.1", "values": {"formation energy": -0.583}, "volume_above_measured_percent": 0.6}, {"method": "optB88-vdW", "program": "VASP 6.6.1", "values": {"formation energy": -0.614}, "volume_above_measured_percent": 2.5}, {"method": "PBE+D3", "program": "our DFT code", "values": {"formation energy": -0.579}, "volume_above_measured_percent": -0.6, "vCPU_hours": 0.2, "longest_run": "Our DFT code, PBE+D3 single point (16 atoms, 120 k-points): 40 s on 4 vCPUs (Intel Xeon)"}, {"method": "rev-vdW-DF2", "program": "VASP 6.6.1", "values": {"formation energy": -0.589}, "volume_above_measured_percent": 1.1}, {"method": "revPBE+D3", "program": "our DFT code", "values": {"formation energy": -0.562}, "volume_above_measured_percent": -1.6, "vCPU_hours": 0.2, "longest_run": "Our DFT code, revPBE+D3 single point (16 atoms, 120 k-points): 41 s on 4 vCPUs (Intel Xeon)"}, {"method": "rVV10", "program": "VASP 6.6.1", "values": {"formation energy": -0.595}, "volume_above_measured_percent": 4.0}, {"method": "vdW-DF-cx", "program": "VASP 6.6.1", "values": {"formation energy": -0.564}, "volume_above_measured_percent": -1.0}, {"method": "vdW-DF2", "program": "VASP 6.6.1", "values": {"formation energy": -0.639}, "volume_above_measured_percent": 11.9}, {"method": "vdW-DF3-opt2", "program": "VASP 6.6.1", "values": {"formation energy": -0.587}, "volume_above_measured_percent": 0.4}], "meta-GGAs": [{"method": "LAK", "program": "VASP 6.6.1", "values": {"formation energy": -0.836}, "volume_above_measured_percent": 5.8}, {"method": "MS2", "program": "VASP 6.6.1", "values": {"formation energy": -0.568}, "volume_above_measured_percent": 0.5}, {"method": "OFR2", "program": "VASP 6.6.1", "notes": ["In our tests this functional took one or more elements, which it isn't run on, to energies that seem too low by over 0.1 eV per atom. A compound could do the same."], "values": {"formation energy": -0.632}, "volume_above_measured_percent": -1.2}, {"method": "revTPSS", "program": "VASP 6.6.1", "notes": ["In our tests this functional took one or more elements, which it isn't run on, to energies that seem too low by over 0.1 eV per atom. A compound could do the same."], "values": {"formation energy": -0.51}, "volume_above_measured_percent": 1.6}, {"method": "r²SCAN", "program": "our DFT code", "values": {"formation energy": -0.723, "cohesive energy": 3.18}, "volume_above_measured_percent": 0.7, "vCPU_hours": 0.16, "longest_run": "Our DFT code, r²SCAN single point (16 atoms, 96 k-points): 34 s on 4 vCPUs (AMD EPYC)"}, {"method": "r²SCAN", "program": "VASP 6.6.1", "values": {"formation energy": -0.724, "cohesive energy": 3.17}, "volume_above_measured_percent": 0.7}, {"method": "r²SCAN", "program": "ABINIT 10.8.3", "values": {"formation energy": -0.725}, "volume_above_measured_percent": 0.8}, {"method": "r²SCAN+D3", "program": "our DFT code", "values": {"formation energy": -0.713}, "volume_above_measured_percent": -0.9, "vCPU_hours": 0.23, "longest_run": "Our DFT code, r²SCAN+D3 single point (16 atoms, 120 k-points): 49 s on 4 vCPUs (AMD EPYC)"}, {"method": "r²SCAN+D4", "program": "our DFT code", "values": {"formation energy": -0.722}, "volume_above_measured_percent": -0.6, "vCPU_hours": 0.22, "longest_run": "Our DFT code, r²SCAN+D4 single point (16 atoms, 120 k-points): 47 s on 4 vCPUs (AMD EPYC)"}, {"method": "r²SCAN+rVV10", "program": "our DFT code", "values": {"formation energy": -0.704, "cohesive energy": 3.35}, "volume_above_measured_percent": -0.7, "vCPU_hours": 0.28, "longest_run": "Our DFT code, r²SCAN+rVV10 single point (16 atoms, 36 k-points, spin-polarised): 37 s on 4 vCPUs (Intel Xeon)"}, {"method": "r²SCAN-L", "program": "VASP 6.6.1", "notes": ["In our tests this functional took one or more elements, which it isn't run on, to energies that seem too low by over 0.1 eV per atom. A compound could do the same."], "values": {"formation energy": -0.694}, "volume_above_measured_percent": 1.6}, {"method": "SCAN", "program": "VASP 6.6.1", "values": {"formation energy": -0.692}, "volume_above_measured_percent": -0.2}], "hybrid functionals": [{"method": "B3LYP", "program": "our DFT code", "values": {"formation energy": -0.752}, "volume_above_measured_percent": 6.5, "vCPU_hours": 1.4, "longest_run": "Our DFT code, B3LYP relaxation (16 atoms, 3×3×3 k-mesh, 5 steps): 2.5 min on 16 vCPUs (Intel Xeon)"}, {"method": "HSE06", "program": "our DFT code", "values": {"formation energy": -0.711}, "volume_above_measured_percent": 1.6, "vCPU_hours": 0.69, "longest_run": "Our DFT code, HSE06 relaxation (16 atoms, 3×3×3 k-mesh, 4 steps): 81 s on 16 vCPUs (Intel Xeon)"}, {"method": "HSE06", "program": "VASP 6.6.1", "values": {"formation energy": -0.703}, "volume_above_measured_percent": 1.6}, {"method": "HSE06+D3", "program": "our DFT code", "values": {"formation energy": -0.686}, "volume_above_measured_percent": -2.6, "vCPU_hours": 0.81, "longest_run": "Our DFT code, HSE06+D3 relaxation (16 atoms, 3×3×3 k-mesh, 5 steps): 75 s on 16 vCPUs (Intel Xeon)"}, {"method": "HSEsol", "program": "our DFT code", "values": {"formation energy": -0.702}, "volume_above_measured_percent": -2.2, "vCPU_hours": 2.3, "longest_run": "Our DFT code, HSEsol relaxation (16 atoms, 3×3×3 k-mesh, 4 steps): 6.4 min on 16 vCPUs (Intel Xeon)"}, {"method": "PBE0", "program": "our DFT code", "values": {"formation energy": -0.722}, "volume_above_measured_percent": 1.3, "vCPU_hours": 0.84, "longest_run": "Our DFT code, PBE0 relaxation (16 atoms, 3×3×3 k-mesh, 4 steps): 1.9 min on 16 vCPUs (Intel Xeon)"}, {"method": "r²SCAN0", "program": "our DFT code", "values": {"formation energy": -0.811}, "volume_above_measured_percent": 0.2, "vCPU_hours": 1.0, "longest_run": "Our DFT code, r²SCAN0 relaxation (16 atoms, 3×3×3 k-mesh, 4 steps): 2.4 min on 16 vCPUs (Intel Xeon)"}, {"method": "r²SCANh", "program": "our DFT code", "values": {"formation energy": -0.76}, "volume_above_measured_percent": 0.5, "vCPU_hours": 0.84, "longest_run": "Our DFT code, r²SCANh relaxation (16 atoms, 3×3×3 k-mesh, 3 steps): 1.9 min on 16 vCPUs (Intel Xeon)"}]}, "without_a_value": [{"methods": ["AM05 in VASP"], "why": "It ran, and gave no value of this that we count. Its report says: Elemental S couldn't be calculated in AM05, so there is no formation energy."}]}